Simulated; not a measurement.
{"formula": "BaAgAuGeSe4", "space_group": "C2", "property": "Pockels effect", "method": {"name": "r²SCAN perturbation theory for χ⁽²⁾, the Raman tensors and the Born charges, and r²SCAN+rVV10 finite displacements for the vibrations at Γ, in a clamped cell at 0 K and at low optical frequency", "program": "The DFT code, with our own scripts for combining those by Veithen, Gonze and Ghosez's formula", "known_error": "The error of these figures isn't known, since our tests against measurement counted no such run."}, "notes": ["The values leave out spin–orbit coupling.", "The remaining notes are on the crystal's structure and ground state.", "r²SCAN+rVV10 puts Cu's and Ag's filled d levels too high, so such a compound's gap is typically 0.6 to 1.1 eV too narrow, and can close."], "caution": "Some of these results are doubtful; see the notes after them.", "values": {"largest_r_pm_per_V": null, "largest_n3r_pm_per_V": null, "largest_n3r_over_the_permittivity_along_the_field_pm_per_V": null}, "structure": {"cell": {"a": 9.983, "b": 8.336, "c": 6.89, "beta": 131.18}, "sites": [["Ag", "2a", 0, 0, 0], ["Ba", "2b", 0, 0.6793, 0.5], ["Au", "2a", 0, 0.3456, 0], ["Ge", "2b", 0, 0.175, 0.5], ["Se", "4c", 0.1827, 0.3394, 0.8778], ["Se", "4c", 0.1869, 0.0111, 0.4899]], "relaxed_in": "r²SCAN+rVV10", "starting_structure": "a calculated one from the Open Quantum Materials Database"}, "ground_state": {"method": "r²SCAN+rVV10", "program": "dft", "energy_above_hull_meV_per_atom": 9, "magnetic_order": "none"}, "notes_on_the_results": {"notes": ["This run failed a check, so its figures are only in these notes, as calculated, and aren't given as values. In r²SCAN+rVV10 the least direct gap is only 0.37 eV, under our limit of 0.7 eV, below which a response of third order depends strongly on the gap, and may not be converged.", "The electrons' response keeps r²SCAN's own gap, which is about 0.4 eV on its k-mesh, though a mesh can miss the band edges. The cell is clamped, as above its acoustic resonances, so the part that a piezoelectric strain adds is left out.", "r in pm/V, with its electrons' and its ions' parts in brackets, and x along a, y along b and z normal to both: r₂₂ = −20.1 (−19.0, −1.08), r₄₃ = −15.3 (−12.1, −3.20), r₃₂ = −11.9 (−10.1, −1.82), r₄₁ = +3.78 (+2.35, +1.43), r₆₁ = +2.06 (−2.53, +4.59), r₁₂ = −1.39 (−2.09, +0.70), and the other independent entries are smaller.", "The largest coefficient for any polarisation of the light and direction of the field is 22.9 pm/V, for light polarised at θ = 53° from z and φ = 93° from x, and a field at θ = 50° from z and φ = 102° from x. The clamped permittivity along that field is 11.4.", "Of that coefficient, taken as positive, the electrons give +19.8 pm/V and the ions +3.11. The ions' largest parts come from the vibrations at 146 cm⁻¹ (+1.04 pm/V, with its kinetic energy 83% on Se), 87 cm⁻¹ (+0.93 pm/V, with 56% on Ag and 32% on Au) and 35 cm⁻¹ (+0.92 pm/V, with 49% on Ba, 34% on Se and 11% on Ag).", "The electrons' refractive index n at low frequency is 2.582 for light polarised along b; 2.716 at θ = 51° from z and φ = 0° from x; 2.886 at θ = 39° from z and φ = 180° from x (x lies along a, and z is normal to a and b). A field E changes the refractive index n by −n³rE/2.", "The product n³r reaches 443 pm/V, for light polarised at θ = 45° from z and φ = 99° from x, and a field at θ = 47° from z and φ = 102° from x. There n is 2.706 and r is 22.4 pm/V, of which the electrons give +19.2 pm/V and the ions +3.18. The ions' largest parts come from the vibrations at 146 cm⁻¹ (+1.08 pm/V, with its kinetic energy 83% on Se) and 61 cm⁻¹ (+0.95 pm/V, with 44% on Au, 26% on Se and 16% on Ag).", "The ratio of n³r to the clamped permittivity along the field reaches 39.8 pm/V, for light polarised at θ = 47° from z and φ = 98° from x, and a field at θ = 62° from z and φ = 100° from x. There n is 2.695, the clamped permittivity is 10.7, and r is 21.8 pm/V, of which the electrons give +19.1 pm/V and the ions +2.71. The ions' largest parts come from the vibrations at 146 cm⁻¹ (+1.27 pm/V, with its kinetic energy 83% on Se) and 87 cm⁻¹ (+0.98 pm/V, with 56% on Ag and 32% on Au)."]}, "run_times": {"this_property": ["r²SCAN DFPT Raman tensors and χ⁽²⁾ with their ground state (8 atoms, 4×4×4 k-mesh, 294-point k-mesh for the density and further k-points of its own for the field's response): 33 min on 16 vCPUs (Intel Xeon).", "r²SCAN+rVV10 finite-difference Γ-point phonons with their ground state (8 atoms, 180 k-points): 4.0 min on 16 vCPUs (Intel Xeon).", "r²SCAN DFPT permittivity and Born charges with their ground state (8 atoms, 180 k-points, further k-points of its own for the field's response): 2.4 min on 16 vCPUs (AMD EPYC).", "Together these used 11 vCPU-hours."]}}